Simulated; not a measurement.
{"formula": "Ba2HfTiO6", "space_group": "P4mm", "property": "spin–orbit splittings at the band edges", "method": {"name": "r²SCAN with spin–orbit coupling", "program": "dft", "known_error": "In our tests on 11 semiconductors with no atom heavier than tellurium, r²SCAN's split-off energies were typically 5% under the measured ones (in Carrier and Wei, arXiv:cond-mat/0403409), while its gaps are usually too narrow, and its spin splittings have had only one test against measurement (Sakano et al., arXiv:1205.3005)."}, "notes": ["The bands, and so the gap, were made self-consistent with spin–orbit coupling, with no atom moved.", "The remaining notes are on the crystal's structure and ground state.", "The gap in r²SCAN is typically 20 to 30% too narrow, by our tests."], "structure": {"cell": {"a": 5.75, "c": 4.173}, "sites": [["Ba", "2c", 0.5, 0, 0], ["Hf", "1a", 0, 0, 0.4912], ["Ti", "1b", 0.5, 0.5, 0.529], ["O", "1a", 0, 0, 0.9874], ["O", "1b", 0.5, 0.5, 0.9613], ["O", "4d", 0.257, 0.257, 0.4826]], "relaxed_in": "r²SCAN", "starting_structure": "a calculated one, made by putting other elements into a structure from the Materials Project or the Crystallography Open Database and relaxing it with the learned potential PET-OMat"}, "values": {"r²SCAN_gap_without_the_coupling_eV": 2.94, "r²SCAN_gap_with_the_coupling_eV": 2.94, "valence_top_at": "Z", "conduction_bottom_at": "Γ", "valence_spin_splitting_meV": 0, "valence_spin_splitting_coefficient_α_eV_Å": "under 0.05", "conduction_spin_splitting_meV": 0, "conduction_spin_splitting_coefficient_α_eV_Å": "under 0.05"}, "measured": ["Measured on BaHf0.5Ti0.5O3 (alloy, amorphous): optical gap 4.6 eV (film, spectroscopic ellipsometry).", "Measured on BaHf0.5Ti0.5O3 (alloy, amorphous): optical gap 4.6 eV (film, direct allowed transition fit, spectroscopic ellipsometry)."], "ground_state": {"method": "r²SCAN", "program": "dft", "energy_above_hull_meV_per_atom": 2, "magnetic_order": "none"}, "notes_on_the_results": {"notes": ["Without the coupling, the valence edge at Z has three levels within 246 meV. With it, the second pair of levels there lies 240 meV lower than the first, and the third 252 meV lower. The closest fit to one threefold level has a split-off energy of 17 meV. That doesn't count as a value, since unrelated levels can fit so small an energy by chance.", "Without the coupling, the conduction edge isn't a threefold level that lies clear of the other bands, so it gets no split-off energy.", "Spins at the valence edge: the band's two branches lie within 1 meV of each other. Near Z they have no splitting that is linear in k, or one with a coefficient under 0.05 eV Å.", "Spins at the conduction edge: the band's two branches lie within 1 meV of each other. Near Γ they have no splitting that is linear in k, or one with a coefficient under 0.05 eV Å. The fit gives about 0.030, which is too small to be resolved here."]}, "run_times": {"this_property": ["r²SCAN+SOC single point with band energies (10 atoms, 72 k-points, with a search for the band edges over many further k-points): 27 s on 16 vCPUs (AMD EPYC)."]}}